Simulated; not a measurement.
{"property": "capture of carriers at a defect's level", "host": "wurtzite ZnO", "formula": "ZnO", "space_group": "P6_3mc", "defect": "Cu on a site of Zn next to a vacancy of Zn", "symbol": "Cu_Zn–v_Zn", "level": "(+1/0)", "series": ["Capture at the levels of Cu_Zn–v_Zn in wurtzite ZnO", "Capture at the (+1/0) level of Cu_Zn in wurtzite ZnO, alone and with a neighbouring defect", "Capture at the (+1/0) level of v_Zn in wurtzite ZnO, alone and with a neighbouring defect"], "method": "Every value is calculated by DFT, and not measured, in our plane-wave PAW DFT code. Each is under its method's name: the screened hybrid HSE06; DD-r²SCAN, which is r²SCAN with a share of 1/ε∞ = 0.229 of unscreened exact exchange; the middle-range hybrid HISS; or plain r²SCAN, whose gap is too narrow. The cell has 140 sites, on r²SCAN's lattice, with one mean-value k-point and smooth cutoffs centred on 510 eV (HSE06 and HISS) and 540 eV (DD-r²SCAN and r²SCAN). Each charge's start came from a search of many sites, shapes and spins in r²SCAN and HSE06, on an earlier build. HSE06 relaxed those starts. To find two states that a downhill path joins, one charge's structure is then given the other charge and relaxed. Each method relaxed both states at those spins, and followed each along the line through the minima, with closed shells kept unpolarised. Lower electronic states were searched for at both minima's structures, and not at the other points. The points take a looser SCF tolerance than the default, which moved a test's energy by under 0.2 meV. Where the carrier leaves its orbital on the defect, the difference of the two curves is extended as a straight line. Levels have Kumagai and Oba's correction (Phys. Rev. B 89, 195205), and count from that method's own band edges. The ions beyond the cell are added, as a second vibration that a point charge displaces, to the relaxation energies, Huang–Rhys factors, light, barriers and cross-sections. Cross-sections follow Alkauskas, Yan and Van de Walle (Phys. Rev. B 90, 075202), on each method's anharmonic curves. All take HSE06's electron–phonon coupling with the bands within 26 meV of the edge, uncorrected for the cell's charge, and a point charge's Sommerfeld factor at HSE06's harmonic mean mass. That analysis is by our own code. There is no spin–orbit coupling, dispersion term, vibrational entropy or narrowing of the gap by vibrations.", "lab_check": {"result": "This kind missed most of the marks that were set before it was compared with measurements. Only its levels passed. The figures are HSE06's, mostly for Si, Ge and GaN, and no gate oxide or silicon nitride was checked.", "levels": "Passed in HSE06 and DD-r²SCAN, and missed in the other two. 55 of 57 were found, and missed by 0.13 eV on average (10% of the gap), and by up to 0.67. DD-r²SCAN's missed by 0.13, HISS's by 0.18 and r²SCAN's by 0.28. Differences within a host missed by 0.14 eV, which is 90% of their mean size, though those over 0.2 eV had the right sign in 93% of pairs. The only three in oxides (Ga₂O₃ and ZnO) were all about 0.4 eV too shallow (34 to 71% of their depth). HSE06's gaps of GaN and AlN are 8% too narrow, and the other hybrids' 5 to 16% too wide. Oxides' gaps may be further off.", "relaxation_energies": "Missed. 20 were too large by 0.17 eV on average (53% of the measured mean), as an offset and not a factor, and the other hybrids' were larger still. In GaN about 0.07 eV of that comes from how the measured ones are defined. Changes within a host were good to 28%, and those over 0.1 eV had the right sign in 96% of pairs. Ten phonon energies were 37% too low, largely as they leave out the ions beyond the cell.", "light": "Missed. All 16 energies were too low, by 0.45 eV on average (17%; DD-r²SCAN's missed by 12% and HISS's by 11%) and by up to 1.3 in ZnO, though changes over 0.2 eV within a host all had the right sign. Ten widths in GaN were within 11% on average, but their order was unreliable.", "cross_sections": "Missed badly. 30 of 44 got a value. The 16 that release under three times their relaxation energy were off by a median factor of 10, and by up to 10⁵. The other 14 were off by a median factor of about 6,000, and by up to 10¹⁰ or more, nearly all too low, as were all 7 at attractive centres.", "barriers": "Missed. The cross-sections' own had a value for only 11, which missed by 0.02 eV on average, or as much as their size. Of the 16 classical barriers on the curves, 8 were under 0.1 eV, and the rest were 0.12 to 2.3 eV. So a high barrier or a small cross-section here doesn't show that the real capture is slow."}, "known_error": "A random sample, of 69 levels of 25 defects, was repeated in HSE06 in a cell about twice as large, at one k-point. In gaps over 2 eV the levels moved by 0.3% of the gap on average, the relaxation energies by 1.5% of their mean and the barriers by 5% of theirs. In narrower gaps those were 1.3%, 7% and 27%, the last mostly in a few cases. Cross-sections typically moved under twofold, but at worst by over 10⁵ (in Ge). By the later, fuller set of those repeats, about one in nine distances between the minima, and one in seven Huang–Rhys factors, moved by 10% or more. Searching 26 crossings in all coordinates changed their barriers by about 20% of their mean, and lowered 5 by over 0.1 eV. In a small cell, VASP's HSE06 repeated 172 sums of the two relaxation energies to 0.3% of their mean in the wider gaps, and to 0.5% in the narrower. In one more it ended in another electronic state, and was 55% higher. A barrier that rests on an extended curve is rough. Searching 61 defects again, with three times the random moves, found a lower state at 7 of their 183 stable charges (4%).", "definitions": "Q is the mass-weighted distance along the straight line from the higher charge's minimum (x = 0) to the lower's (x = 1). A charge's relaxation energy is its energy at the other's structure above its own minimum. Its phonon energy is from the cell's curvature along Q about that minimum, and its Huang–Rhys factor counts the phonons in its relaxation. A barrier on the curves is the least classical energy at which the two states meet, with the carrier at its band's edge. Tunnelling or a crossing off the line can make a real activation energy far lower, and a repulsive centre's field adds to it. Marcus's is (released − λ)²/4λ, for the mean relaxation energy λ, where the two are within twofold. A capture is inverted if it releases more than the final charge's relaxation energy. Light's energies are vertical ones, between the level and that band's edge. They're given where they lie in the gap and both charges keep the carrier on the defect, and don't show that it glows. A width is at half height, for a Gaussian. It takes one vibration along the line for all those in the cell, and so is narrower than they would give wherever soft and stiff ones both take part. A cross-section is for direct capture by many phonons alone, into one final structure, and is the coefficient over √(3kT/m), with the density-of-states mass. It leaves out capture through excited or hydrogen-like states, other vibrations, Auger capture and light, so a real one can be far larger. The carrier is taken to be in its band, though many oxides trap holes by themselves. A host's atom between the sites, with an empty site beside it, has sometimes just swung aside by about 1 Å, with its bonds whole. A small v is a vacancy.", "notes_with_values_in_HSE06_unless_they_name_another_method": ["Some of these results are doubtful; see the notes after them."], "band_gap_eV": {"HSE06": 2.54, "DD-r²SCAN": 3.35, "HISS": 3.46, "r²SCAN": 1.26}, "level_above_valence_band_eV": {"HSE06": 0.39, "DD-r²SCAN": 0.9, "HISS": 0.88, "r²SCAN": -0.13}, "distance_between_the_minima_u½Å": {"HSE06": 2.62, "DD-r²SCAN": 2.78, "HISS": 2.96, "r²SCAN": 0.64}, "longest_move_of_an_atom_Å": {"HSE06": 0.19, "DD-r²SCAN": 0.2, "HISS": 0.21, "r²SCAN": 0.02}, "part_of_each_relaxation_energy_from_ions_beyond_the_cell_eV": 0.21, "states": [{"charge": 1, "net_spin_μB": 4, "structure_in_HSE06": "One Cu lies on a 4-fold site of Zn, with 4 O at 1.82 to 1.94 Å. A 4-fold site of Zn is empty, 3.14 Å from the Cu.", "relaxation_energy_eV": {"HSE06": 0.54, "DD-r²SCAN": 0.74, "HISS": 0.91, "r²SCAN": 0.23}, "phonon_energy_meV": {"HSE06": 23, "DD-r²SCAN": 25, "HISS": 25, "r²SCAN": 21}, "Huang_Rhys_factor": {"HSE06": 17.0, "DD-r²SCAN": 24.0, "HISS": 31.0, "r²SCAN": 4.0}}, {"charge": 0, "net_spin_μB": 3, "structure_in_HSE06": "One Cu lies on a 4-fold site of Zn, with 4 O at 1.82 to 1.92 Å. A 4-fold site of Zn is empty, 3.12 Å from the Cu.", "relaxation_energy_eV": {"HSE06": 0.72, "DD-r²SCAN": 0.96, "HISS": 1.07, "r²SCAN": 0.23}, "phonon_energy_meV": {"HSE06": 29, "DD-r²SCAN": 30, "HISS": 30, "r²SCAN": 23}, "Huang_Rhys_factor": {"HSE06": 21.0, "DD-r²SCAN": 28.0, "HISS": 31.0, "r²SCAN": 4.1}}], "electron_capture": {"reaction": "Cu_Zn–v_Zn(+1) + e⁻ → Cu_Zn–v_Zn(0)", "centre": "attractive", "energy_released_eV": {"HSE06": 2.15, "DD-r²SCAN": 2.45, "HISS": 2.58, "r²SCAN": 1.39}, "barrier_rests_on_an_extended_curve_in": "HSE06, DD-r²SCAN, HISS and r²SCAN", "barrier_on_the_curves_eV": {"HSE06": "0.6 to 1.2, by where the extension begins"}, "Marcus's_barrier_eV": {"HSE06": 0.92, "DD-r²SCAN": 0.76, "HISS": 0.63, "r²SCAN": 1.46}, "emitted_light_eV": {"HSE06": 1.44, "DD-r²SCAN": 1.49, "HISS": 1.51, "r²SCAN": 1.16}, "its_width_at_0_K_eV": {"DD-r²SCAN": 0.43, "HISS": 0.47, "r²SCAN": 0.29}, "absorbed_light_that_frees_the_carrier_eV": {"DD-r²SCAN": 3.18}, "doubts_on_the_cross_section": "An attractive centre often captures much faster through its hydrogen-like states.", "direct_multiphonon_cross_section_at_300_K_cm²": {"DD-r²SCAN": 2.9e-22, "r²SCAN": "under 1e-24"}, "in_HSE06": {"coupling_eV_per_u½Å": 0.0028, "coupling_taken_at": "Cu_Zn–v_Zn(0)", "Sommerfeld_factor_at_300_K": 8.9}}, "hole_capture": {"reaction": "Cu_Zn–v_Zn(0) + h⁺ → Cu_Zn–v_Zn(+1)", "centre": "neutral", "energy_released_eV": {"HSE06": 0.39, "DD-r²SCAN": 0.9, "HISS": 0.88, "r²SCAN": -0.13}, "barrier_rests_on_an_extended_curve_in": "DD-r²SCAN", "barrier_on_the_curves_eV": {"HSE06": 0.02, "DD-r²SCAN": 0.0, "HISS": 0.0}, "Marcus's_barrier_eV": {"HSE06": 0.02, "DD-r²SCAN": 0.0, "HISS": 0.0, "r²SCAN": 0.14}, "emitted_light_eV": {"DD-r²SCAN": 0.17}, "absorbed_light_that_frees_the_carrier_eV": {"HSE06": 1.11, "DD-r²SCAN": 1.86, "HISS": 1.96, "r²SCAN": 0.1}, "doubts_on_the_cross_section": "The coupling was taken at a minimum beyond the stretch over which the curves follow one orbital, so it may be another orbital's. A value over 2.5e-14 cm² passes what s-wave scattering allows at 300 K, so it only shows that the capture is very fast.", "direct_multiphonon_cross_section_at_300_K_cm²": {"HSE06": 2.4e-14, "DD-r²SCAN": 3.2e-14, "r²SCAN": 9.1e-18}, "its_range_among_the_hybrids_in_decades": 0.1, "in_HSE06": {"coupling_eV_per_u½Å": 0.036, "coupling_taken_at": "Cu_Zn–v_Zn(+1)", "Sommerfeld_factor_at_300_K": 1.0, "coefficient_at_300_K_cm³_per_s": 2.2e-07, "cross_section_cm²": {"150 K": 3.7e-14, "450 K": 1.9e-14}, "its_activation_energy_near_300_K_eV": -0.02}}, "agreement_between_methods": {"the_level_lies": {"in the gap's lower half": "HSE06, DD-r²SCAN and HISS", "outside the gap": "r²SCAN"}, "the_lower_barrier_on_the_curves_is": {"the hole's": "DD-r²SCAN, HISS and r²SCAN"}, "the_electron's_capture_is": {"inverted": "HSE06, DD-r²SCAN, HISS and r²SCAN"}, "the_hole's_capture_is": {"not inverted": "HSE06, HISS and r²SCAN", "inverted": "DD-r²SCAN"}, "range_of_λ_among_the_hybrids_as_percent_of_its_mean": 44}, "atoms_in_HSE06": {"orbital_that_takes_the_carrier": "By Löwdin's projections at x = 0.5 and one k-point, which can make like atoms differ, it has 61% on O6 (mostly p) and 9% on O5 (mostly p), and 4% on the half of the atoms that is furthest from the defect.", "bonds_and_near_distances_that_change_most_Å_from_+1_to_0": ["Zn1–O6 2.020 → 1.897", "Zn2–O6 2.008 → 1.888", "O6–O7 3.618 → 3.503", "O6–Zn3 2.006 → 1.891", "O1–O5 3.495 → 3.575", "O5–O7 3.433 → 3.498", "Zn1–O4 1.941 → 2.002", "O9–Zn3 1.954 → 2.011", "Zn2–O8 1.949 → 2.002"], "shortest_distances_between_a_vacancy's_neighbours_Å": ["O–O 3.47 → 3.46 (3.24 in the perfect crystal)", "O–O 3.43 → 3.50 (3.21 in the perfect crystal)", "O–O 3.50 → 3.57 (3.24 in the perfect crystal)", "O–O 3.62 → 3.50 (3.21 in the perfect crystal)", "O–O 3.64 → 3.58 (3.24 in the perfect crystal)", "O–O 3.65 → 3.68 (3.21 in the perfect crystal)"], "columns": "atom | place at x = 0, in Å from the defect's middle | move to x = 1, in Å | moments at x = 0 and 1, in μB | Bader charges likewise", "nearest_atoms": ["Cu1 | -0.79 -0.46 -1.28 | 0.02 0.01 0.02 | 1.01 1.01 | 1.39 1.39", "O1 | -1.04 -0.58 0.52 | -0.03 -0.03 0.01 | 0.39 0.37 | -1.08 -1.09", "O2 | -0.84 -2.24 -1.93 | 0.01 0.01 0.00 | 0.21 0.20 | -1.20 -1.20", "O3 | -2.36 0.39 -1.93 | 0.01 0.01 0.00 | 0.20 0.20 | -1.20 -1.20", "O4 | 0.77 0.43 -2.00 | -0.01 0.01 0.00 | 0.07 0.09 | -1.28 -1.27", "O5 | 2.46 -0.48 0.66 | 0.06 -0.07 -0.01 | 0.06 0.02 | -1.26 -1.28", "O6 | 0.79 2.56 0.56 | -0.01 -0.11 0.08 | 0.81 0.01 | -0.78 -1.28", "O7 | 0.79 0.46 3.51 | 0.00 -0.01 0.01 | 0.81 0.82 | -0.78 -0.77", "Zn1 | 0.81 2.29 -1.44 | -0.01 0.00 0.19 | 0.02 0.01 | 1.32 1.30", "Zn2 | -0.92 3.29 1.31 | 0.11 -0.04 -0.04 | 0.02 0.00 | 1.32 1.30", "Zn3 | 2.51 3.29 1.30 | -0.12 -0.06 -0.04 | 0.02 0.00 | 1.32 1.30", "O8 | -0.83 5.12 0.65 | -0.03 0.03 0.01 | 0.03 0.00 | -1.29 -1.31", "O9 | 2.41 5.12 0.65 | 0.02 0.02 0.01 | 0.03 0.00 | -1.29 -1.31"]}, "curves_in_HSE06": {"columns": "x | Q in u½Å | the cell's energy in eV above its own minimum, of Cu_Zn–v_Zn(+1) | of Cu_Zn–v_Zn(0). Brackets mark a point that the curve leaves out, as one charge's electrons are changing their state there or before it, and a dash one that wasn't obtained.", "points": ["-2.46 | -6.43 | 2.582 | –", "-1.78 | -4.65 | 1.387 | –", "-1.15 | -3.01 | 0.595 | (1.316)", "-0.58 | -1.51 | 0.150 | (0.815)", "0.00 | 0.00 | 0.000 | (0.510)", "0.25 | 0.65 | 0.027 | 0.337", "0.50 | 1.31 | 0.102 | 0.161", "0.75 | 1.96 | 0.209 | 0.042", "1.00 | 2.62 | 0.331 | 0.000", "1.46 | 3.82 | (0.621) | 0.153", "1.90 | 4.98 | (1.118) | 0.614", "2.35 | 6.14 | – | 1.413", "2.80 | 7.33 | – | 2.613"]}, "host_crystal": {"primitive_cell_Å": ["3.2354 0.0000 0.0000", "-1.6177 2.8020 0.0000", "0.0000 0.0000 5.2115"], "supercell_matrix": [[2, 4, -1], [1, -3, -1], [-4, -3, -1]], "nearest_image_Å": 12.4, "means_over_directions_in_r²SCAN": {"optical_permittivity": 4.36, "static_permittivity": 9.08, "mean_longitudinal_optical_phonon_meV": 70}, "masses_of_one_band_and_valley_in_HSE06": {"electron": {"density_of_states": 0.25, "harmonic_mean": 0.25}, "hole": {"density_of_states": 1.7, "harmonic_mean": 0.7}}}, "notes_on_the_results": {"notes_with_values_in_HSE06_unless_they_name_another_method": ["In the search for starts Cu_Zn–v_Zn(+1) had another spin within 0.1 eV, so its spin is undecided.", "At the other charge's structure Cu_Zn–v_Zn(0) has a lower electronic state than the one whose values are given: by 0.10 eV in DD-r²SCAN (net spin 3 μB).", "In HSE06 the range of the electron's barrier includes an extension from a point at which two orbitals seem to mix, which tends to be too high.", "In HSE06 and DD-r²SCAN the carrier changes its orbital on the defect between the minima. The curves keep to one orbital, so barriers beyond that change are less sure.", "In HISS an atom ended over 0.25 Å from its start, so the values are for another structure than HSE06's.", "In r²SCAN the level lies outside the gap, so one of the two charges would give up its carrier to a band."]}, "run_times": ["HSE06 relaxation and search for lower electronic states in our DFT code, 3 runs (139 atoms): 44 to 53 s each on one H100.", "HSE06 in our DFT code: both charges' relaxations, the points of both curves, and the searches for lower electronic states (139 atoms): 584 s on one H100.", "HSE06 relaxation of the perfect supercell, and band edges in the primitive cell, in our DFT code (140 atoms): 13 s on one H200.", "HSE06 electron–phonon couplings with the band edges in our DFT code (139 atoms): 155 s on one H100.", "DD-r²SCAN in our DFT code: both charges' relaxations, the points of both curves, and the searches for lower electronic states (139 atoms): 375 s on one H100.", "DD-r²SCAN relaxation of the perfect supercell, and band edges in the primitive cell, in our DFT code (140 atoms): 17 s on one H200.", "HISS in our DFT code: both charges' relaxations, the points of both curves, and the searches for lower electronic states (139 atoms): 381 s on one H100.", "HISS relaxation of the perfect supercell, and band edges in the primitive cell, in our DFT code (140 atoms): 26 s on one H200.", "r²SCAN in our DFT code: both charges' relaxations, the points of both curves, and the searches for lower electronic states (139 atoms): 1,059 s on 32 vCPUs (Intel Xeon 6975P-C).", "r²SCAN relaxation of the perfect supercell, and band edges in the primitive cell, in our DFT code (140 atoms): 12 s on 32 vCPUs (AMD EPYC)."]}